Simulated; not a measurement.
{"formula": "LuPO4", "space_group": "I4_1/amd", "property": "relaxed structure and ground state", "method": {"name": "BLYP", "program": "dft", "in_general": "The crystal is relaxed with density functional theory in a plane-wave PAW code, using BLYP, a GGA functional, with spin. DFT starts from a learned potential's guess (PET-MAD or PET-OMat) where that lies near the starting structure, and from the starting structure too where the guess goes far. A few collinear magnetic orders are tried wherever a moment survives, and the relaxation keeps the starting symmetry unless such an order lowers it. All this is at 0 K, for perfectly ordered crystals, without zero-point energy, spin–orbit coupling, a Hubbard U or long-range dispersion forces."}, "structure": {"origin_choice": 2, "cell": {"a": 6.931, "c": 6.05}, "sites": [["Lu", "4a", 0, 0.75, 0.125], ["P", "4b", 0, 0.25, 0.375], ["O", "16h", 0, 0.0751, 0.2127]], "relaxed_in": "BLYP", "starting_structure": "a measured one from the Crystallography Open Database", "before_relaxation": {"space_group": "I4_1/amd", "origin_choice": 2, "cell": {"a": 6.79, "c": 5.956}, "sites": [["Lu", "4a", 0, 0.75, 0.125], ["P", "4b", 0, 0.25, 0.375], ["O", "16h", 0, 0.0723, 0.2163]]}}, "values": {"volume_Å3_per_atom": 12.11, "density_g_per_cm3": 6.17, "formation_energy_eV_per_atom": -3.007, "band_gap_eV": 5.75, "least_direct_gap_eV": 5.75, "magnetic_order": "none"}, "measured": ["Measured at 298 K: a = 6.790 Å and c = 5.956 Å (Patwe et al., American Mineralogist, 2009; COD 9013507). The relaxed volume is 5.8% larger. In the measured cell, the relaxed fractional coordinates put every atom within 0.03 Å of its measured place."], "notes_on_the_results": {"notes": ["Relaxed LuPO₄: space group I4_1/amd, 12 atoms in the primitive cell, 12.11 Å³ per atom, 6.17 g/cm³", "Neighbours: Lu has 8 O (4 at 2.32 and 4 at 2.38 Å) [distorted LuO₈ triangular dodecahedron]. P has 4 O at 1.56 Å. O has 1 P at 1.56 Å and 2 Lu at 2.32 and 2.38 Å. The shortest Lu–Lu distance is 3.78 Å.", "Formation energy: −3.007 eV per atom, from hcp Lu (space group P6_3/mmc), black P (space group Cmce; measured enthalpies usually start from red P or else from white P, which lies higher) and O₂ molecules.", "Magnetism: no moments survive from a start with parallel spins.", "Band gap (BLYP): 5.75 eV, direct, at Γ."]}, "run_times": {"this_calculation": ["BLYP single point, 2 runs (12 atoms): 5 s (4×4×4 k-mesh, spin-polarised) and 9 s (256 k-points) on 4 vCPUs.", "BLYP relaxation (12 atoms, 4×4×4 k-mesh, 7 steps): 7 s on 4 vCPUs (AMD EPYC).", "BLYP single point with band energies, 3 runs (12 atoms, 4×4×4 k-mesh): from 4 s (bands at 8 k-points) to 7 s (bands at 10 k-points) on 4 vCPUs, summing to 16 s.", "Together these used 2.5 vCPU-minutes."]}}